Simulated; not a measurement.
{"formula": "HfCuAu", "space_group": "P4/mmm", "property": "orbital make-up of the electronic states", "method": {"name": "r²SCAN, with Löwdin's projections of the states", "program": "our DFT code", "known_error": "In our tests on 61 crystals, our DFT code and VASP agreed within 0.05 eV on a centre and 1 point on a share nine times in ten, but another choice of orbitals often changes a share by 10 to 60% of itself, and typically moves a centre by 0.1 eV, or by 0.3 for an early metal's d and 0.7 for a metal's p."}, "notes": ["Our DFT code projects the states on free atoms' orbitals, made orthogonal by Löwdin's method, and our own script averages over energy, so counts and shares are approximate.", "A shell's centre is the mean energy of the middle 80% of its filled states, over all its element's atoms, and its marks are the means around their 10% and 90% points. Its count includes its share of the bonds, so a formally empty shell has one too.", "Energies are from the Fermi level, and states are counted down to −12 eV, or −17 for Hf 5d. A shell may have gaps between its marks, so its centre is a mean and needn't be a level. Weight in a distant band can pull a mark far out, and the centre too.", "Densities of states are of both spins, and are converged to about 5%, except beside narrow peaks and in dips. Those at the Fermi level are averaged over about 0.1 eV, so beside a steep edge they take in its tail.", "The rest of the states lies in shells that aren't named, such as most elements' outer s, or in no orbital, as between the atoms. Most metals' empty p shells aren't projected on, so their neighbours' counts and shares take in part of that weight.", "These states are calculated without spin–orbit coupling, which would split Au 5d and Hf 5d."], "caution": "The crystal's structure or ground state is in some doubt; see the notes after the results.", "values": {"filled_shells": {"Hf 5d": {"electrons_per_atom": 3.2, "centre_eV": -3.15, "lower_mark_eV": -6.8, "upper_mark_eV": -0.5}, "Cu 3d": {"electrons_per_atom": 9.7, "centre_eV": -3.68, "lower_mark_eV": -4.9, "upper_mark_eV": -3.1}, "Au 5d": {"electrons_per_atom": 9.5, "centre_eV": -5.96, "lower_mark_eV": -7.0, "upper_mark_eV": -4.1}}, "states_at_the_fermi_level_per_eV_per_atom": 0.31, "mean_states_per_eV_per_atom_in_ranges_from_the_fermi_level": {"−1.5 to 0 eV": 0.33, "−0.3 to 0 eV": 0.28, "0 to 0.3 eV": 0.44, "0 to 1.5 eV": 0.71}, "shares_at_the_fermi_level_percent": {"Hf 5d": 68, "Cu 3d": 8, "Au 5d": 6, "the rest": 18}, "states_at_the_fermi_level_per_eV_per_atom_of_its_element": {"Hf 5d": 0.64, "Cu 3d": 0.071, "Au 5d": 0.057}}, "structure": {"cell": {"a": 3.404, "c": 8.638}, "sites": [["Hf", "1a", 0, 0, 0], ["Hf", "1d", 0.5, 0.5, 0.5], ["Cu", "2g", 0, 0, 0.3375], ["Au", "2h", 0.5, 0.5, 0.1804]], "relaxed_in": "r²SCAN", "starting_structure": "a calculated one from the Open Quantum Materials Database"}, "ground_state": {"method": "r²SCAN", "program": "our DFT code", "energy_above_hull_meV_per_atom": 66, "magnetic_order": "ferrimagnetic", "kind_of_order_is_decided_in_this_method": false}, "notes_on_the_results": {"notes": ["Within 1.5 eV of the Fermi level the density of states, per eV and atom and averaged over about 0.1 eV, is highest (1.09) at +1.10 eV. Within 1.5 eV of the Fermi level it is lowest (0.26) at −0.10 eV.", "The remaining notes are on the crystal's structure and ground state.", "The magnetic order is undecided, since a rougher run with opposed spins, which are slight within the atomic spheres, ended near or below parallel spins and wasn't followed up. DFT often gives a metal weak moments that the real one lacks, so this one's may not be real."]}, "run_times": {"this_property": ["Our DFT code, r²SCAN single point with density of states (6 atoms, 400 k-points, 2,888-point k-mesh for the density of states, spin-polarised): 49 s on 16 vCPUs (Intel Xeon)."]}}